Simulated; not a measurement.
{"material": "Ni(001) on MgGa₂O₄(001) (spinel structure)", "family": "metal films on oxides and halides", "design": {"metal": "Ni(001)", "substrate": "MgGa2O4(001)"}, "interface": "Ni(001) on MgGa₂O₄(001) (spinel structure)", "metal_structure": "fcc", "model": "A clean film on a clean face, at 0 K. It is strained to a common cell with at least six of its atoms to a layer, and never to a smaller one or a multiple of that, even where the two lattices match, so it usually meets the face at many different sites. The work of adhesion is the work to part them, or twice the metal's surface energy if that is less. The contact angle follows from it by the Young–Dupré equation.", "method": "r²SCAN+rVV10 with PAW at 450 eV, in the DFT code. The learned potential PET-MAD searched for the face's reconstruction and the film's placing, and DFT relaxed the lowest that it found, with the ceramic's lower half held and the film's outer layers rigid. There is no dipole correction. Each material's crystal and surface energy, and an insulator's band edges, were calculated once beforehand, and aren't among this design's timed runs.", "check_against_measurements": {"summary": "The work of adhesion was compared with published wetting, mostly read at second hand (Harding 1970, Ogino 1973, Li 1992, Gladkikh 2015, and others). Nearly all is of liquid drops, whose works were divided by 0.78, the median ratio of the liquids' measured tensions to the calculated surface energies. On 46 pairs, changes were 0.73 J/m² off, against 0.84 for predicting none, but changes of substrate alone were no better than predicting none, and Fe, Co and Ni on silica came out about 1 J/m² too low. So the least change is supported only for a change of metal. A single contact angle, fitted to all pairs, does better, at 0.60. Pairs that reacted in the laboratory were left out, though some are allowed here, such as Ti on MgO. The angle was not scored, and the height and the barrier are unchecked. Three pairs that were found later, on Y₂O₃ and BaTiO₃, were missed by 0.4 to 0.6 J/m², and leave those figures nearly as they are. Only 16 of the listed crystals were compared, so the rest are unchecked, as are films of Sb, Bi and compounds.", "properties": {"work of adhesion": {"bar": "missed, with an error in a change of 0.73 J/m² where at most 0.45 was allowed, and 73% of signs right where 80% were needed", "least_change_taken_as_resolved": "0.8 J/m²"}}, "failed": {"a work of adhesion's change between two substrates": "an error in a change of 0.68 J/m², against a bar of 0.45 and 0.60 for predicting no change"}}, "known_limit": "The work to part is the strained film's, while the metal's surface energy is the unstrained one. The contact angle, the cap on the work of adhesion and any interface energy therefore mix the two, and may be biased where the strain changes the film's area by over 5%, as it does in this cell. The size of that bias wasn't calculated.", "warnings": ["The pair was screened for reactions by a potential with no spin, which can miss this metal's."], "work_of_adhesion_J_per_m2": 1.26, "work_to_part_J_per_m2": 1.26, "work_to_part_before_sides_relax_J_per_m2": 1.82, "work_to_part_by_PET_MAD_J_per_m2": 0.93, "contact_angle_degrees": 125, "metal_surface_energy_J_per_m2": 2.91, "ceramic_surface_energy_mean_of_both_faces_J_per_m2": 1.37, "first_layer_above_highest_ceramic_atom_angstrom": 2.07, "first_layer_to_nearest_ceramic_atom": {"Ni–Mg": {"least_angstrom": 2.65, "mean_angstrom": 3.34}, "Ni–O": {"least_angstrom": 2.03, "mean_angstrom": 2.51}, "Ni–Ga": {"least_angstrom": 2.44, "mean_angstrom": 2.91}}, "area_angstrom2": 138.4, "film_principal_strains": [-0.0399, -0.0399], "angle_as_laid_between_film_shortest_in_plane_bond_and_face_shortest_repeat_degrees": 8.1, "k_mesh": [2, 2, 1], "electron_barrier_with_HSE06_edges_eV": 1.55, "ceramic_HSE06_gap_on_its_mesh_eV": 5.2, "barrier_range_over_the_middle_atoms_eV": 0.61, "barrier_definition": "The bulk's HSE06 conduction edge, lined up on the electrostatic potential at the slab's middle atoms, less the slab's r²SCAN+rVV10 Fermi level. The range is the span of those atoms' line-ups. That span is between single sites of a thin, relaxed slab, and isn't the mean's error. In 101 test designs the innermost atoms alone moved the mean by at most about 0.25 eV.", "bulk_HSE06_and_r2SCAN_edges_seconds_on_16_CPUs": 27, "structure_relaxed_by_PET_MAD": {"cell_angstrom": [[0.0, 11.766, 0.0], [-11.766, 0.0, 0.0], [0.0, 0.0, 25.045]], "elements": ["Mg", "Mg", "O", "O", "O", "O", "O", "O", "O", "O", "Ga", "Ga", "Ga", "Ga", "Ga", "Ga", "Ga", "Ga", "O", "O", "O", "O", "O", "O", "O", "O", "Mg", "Mg", "Mg", "Mg", "O", "O", "O", "O", "O", "O", "O", "O", "Ga", "Ga", "Ga", "Ga", "Ga", "Ga", "Ga", "Ga", "O", "O", "O", "O", "O", "O", "O", "O", "Mg", "Mg", "Mg", "Mg", "O", "O", "O", "O", "O", "O", "O", "O", "Ga", "Ga", "Ga", "Ga", "Ga", "Ga", "Ga", "Ga", "O", "O", "O", "O", "O", "O", "O", "O", "Mg", "Mg", "Mg", "Mg", "O", "O", "O", "O", "O", "O", "O", "O", "Ga", "Ga", "Ga", "Ga", "Ga", "Ga", "Ga", "Ga", "O", "O", "O", "O", "O", "O", "O", "O", "Mg", "Mg", "Ni", "Ni", "Ni", "Ni", "Ni", "Ni", "Ni", "Ni", "Ni", "Ni", "Ni", "Ni", "Ni", "Ni", "Ni", "Ni", "Ni", "Ni", "Ni", "Ni", "Ni", "Ni", "Ni", "Ni", "Ni", "Ni", "Ni", "Ni", "Ni", "Ni", "Ni", "Ni", "Ni", "Ni", "Ni", "Ni", "Ni", "Ni", "Ni", "Ni", "Ni", "Ni", "Ni", "Ni", "Ni", "Ni", "Ni", "Ni", "Ni", "Ni", "Ni", "Ni", "Ni", "Ni", "Ni", "Ni", "Ni", "Ni", "Ni", "Ni", "Ni", "Ni", "Ni", "Ni", "Ni", "Ni", "Ni", "Ni", "Ni", "Ni", "Ni", "Ni", "Ni", "Ni", "Ni", "Ni", "Ni", "Ni", "Ni", "Ni", "Ni", "Ni", "Ni", "Ni", "Ni", "Ni", "Ni", "Ni", "Ni", "Ni", "Ni", "Ni", "Ni", "Ni", "Ni", "Ni", "Ni", "Ni", "Ni", "Ni"], "positions_angstrom": [[-7.322, 7.349, 5.757], [-1.439, 1.466, 5.757], [-11.762, 5.614, 5.52], [-5.879, 11.498, 5.52], [-0.006, 11.727, 5.5], [-5.889, 5.844, 5.5], [-11.763, 2.979, 5.5], [-5.88, 8.862, 5.5], [-0.006, 9.092, 5.522], [-5.889, 3.209, 5.522], [-7.309, 4.41, 5.784], [-1.426, 10.294, 5.784], [-1.409, 4.402, 5.764], [-7.292, 10.286, 5.764], [-10.344, 4.412, 5.784], [-4.461, 10.296, 5.784], [-4.476, 4.422, 5.764], [-10.36, 10.305, 5.764], [-8.707, 5.731, 5.735], [-2.824, 11.614, 5.735], [-3.066, 5.73, 5.709], [-8.949, 11.613, 5.709], [-8.944, 3.096, 5.731], [-3.061, 8.98, 5.731], [-2.819, 3.093, 5.712], [-8.702, 8.976, 5.712], [-10.326, 1.476, 5.753], [-4.443, 7.359, 5.753], [-0.002, 7.354, 6.497], [-5.885, 1.47, 6.497], [-10.145, 4.428, 7.716], [-4.262, 10.312, 7.716], [-4.273, 4.397, 7.688], [-10.156, 10.281, 7.688], [-7.506, 4.395, 7.716], [-1.622, 10.278, 7.716], [-1.611, 4.428, 7.688], [-7.494, 10.312, 7.688], [-8.793, 2.945, 7.816], [-2.91, 8.828, 7.816], [-2.978, 2.952, 7.774], [-8.862, 8.835, 7.774], [-2.906, 5.873, 7.773], [-8.789, 11.756, 7.773], [-8.858, 5.879, 7.814], [-2.975, 11.763, 7.814], [-1.558, 7.348, 7.798], [-7.441, 1.465, 7.798], [-7.569, 7.361, 7.781], [-1.686, 1.478, 7.781], [-4.199, 7.348, 7.779], [-10.082, 1.464, 7.779], [-10.211, 7.36, 7.799], [-4.328, 1.477, 7.799], [0.0, 10.296, 8.787], [-5.883, 4.412, 8.787], [0.0, 4.412, 8.787], [-5.883, 10.296, 8.787], [-2.915, 8.619, 9.777], [-8.831, 2.729, 9.776], [-8.792, 8.721, 9.718], [-2.992, 2.842, 9.777], [-2.922, 5.976, 9.738], [-8.827, 0.098, 9.737], [-8.822, 6.078, 9.761], [-2.961, 0.231, 9.816], [-10.34, 1.463, 9.73], [-4.407, 7.303, 9.726], [-10.299, 7.393, 9.761], [-4.459, 1.496, 9.786], [-1.416, 7.343, 9.759], [-7.358, 1.412, 9.786], [-1.478, 1.524, 9.738], [-7.314, 7.366, 9.716], [-0.094, 2.851, 9.973], [-5.856, 8.671, 9.924], [-11.701, 8.739, 9.948], [-5.901, 2.779, 10.022], [-11.782, 0.173, 9.942], [-5.847, 5.988, 9.922], [-0.011, 6.021, 9.936], [-5.901, 0.1, 10.016], [-8.81, 5.905, 11.764], [-2.927, 11.69, 11.808], [-3.004, 4.44, 10.974], [-8.752, 10.273, 10.888], [-1.298, 7.504, 11.781], [-7.345, 1.444, 11.88], [-1.392, 1.406, 11.916], [-7.232, 7.229, 11.737], [-10.447, 1.646, 11.757], [-4.459, 7.342, 11.781], [-10.343, 7.327, 11.753], [-4.561, 1.305, 11.962], [-11.655, 11.815, 11.931], [-5.834, 5.906, 11.919], [-11.804, 5.963, 11.912], [-5.985, 11.705, 11.998], [-0.092, 3.02, 11.961], [-5.854, 8.744, 11.907], [0.15, 8.865, 11.928], [-5.969, 2.918, 11.999], [-10.391, 4.554, 12.101], [-4.359, 10.158, 12.115], [-10.318, 10.398, 12.051], [-4.694, 4.377, 12.068], [-1.28, 10.323, 12.066], [-7.476, 4.323, 12.1], [-1.368, 4.54, 12.096], [-7.155, 10.142, 12.054], [-2.883, 8.759, 11.781], [-8.911, 2.949, 11.76], [-9.722, 2.346, 14.277], [-11.756, 3.481, 14.336], [-6.367, 2.632, 14.342], [-8.053, 4.153, 13.999], [-10.217, 5.223, 14.01], [-12.039, 6.866, 14.265], [-1.478, 1.659, 13.88], [-3.134, 3.226, 14.276], [-5.001, 4.594, 14.043], [-6.852, 6.106, 14.254], [-8.84, 7.407, 14.22], [-10.78, 8.776, 14.282], [-12.612, 10.315, 14.019], [-1.757, 5.063, 13.99], [-3.703, 6.605, 14.15], [-5.627, 8.026, 14.286], [-7.508, 9.555, 13.968], [-9.599, 10.733, 13.893], [-11.239, 0.529, 14.304], [-2.151, 8.363, 14.325], [-4.122, 9.784, 14.032], [-5.934, 11.288, 14.347], [-7.894, 0.836, 14.012], [-2.738, 11.586, 14.408], [-4.445, 1.339, 13.953], [-9.5, 0.601, 15.926], [-11.417, 2.022, 16.075], [-6.217, 1.072, 16.04], [-8.095, 2.502, 15.978], [-9.97, 3.902, 16.006], [-11.877, 5.275, 15.979], [-1.059, 0.152, 16.018], [-2.935, 1.547, 15.974], [-4.773, 2.958, 15.999], [-6.643, 4.383, 15.979], [-8.565, 5.731, 15.931], [-10.421, 7.137, 15.981], [-12.319, 8.594, 16.035], [-1.565, 3.423, 16.015], [-3.414, 4.88, 15.939], [-5.276, 6.279, 15.993], [-7.225, 7.706, 15.986], [-9.06, 9.135, 15.918], [-10.965, 10.513, 15.953], [-1.997, 6.684, 15.959], [-3.882, 8.174, 15.978], [-5.792, 9.578, 16.007], [-7.683, 10.99, 15.926], [-2.44, 9.99, 16.023], [-4.339, 11.426, 16.042], [-9.755, 2.254, 17.812], [-11.638, 3.666, 17.812], [-6.461, 2.725, 17.812], [-8.343, 4.137, 17.812], [-10.226, 5.549, 17.812], [-12.109, 6.961, 17.812], [-1.284, 1.784, 17.812], [-3.166, 3.196, 17.812], [-5.049, 4.608, 17.812], [-6.931, 6.02, 17.812], [-8.814, 7.432, 17.812], [-10.697, 8.844, 17.812], [-12.579, 10.256, 17.812], [-1.754, 5.078, 17.812], [-3.637, 6.49, 17.812], [-5.519, 7.902, 17.812], [-7.402, 9.314, 17.812], [-9.285, 10.726, 17.812], [-11.167, 0.372, 17.812], [-2.225, 8.373, 17.812], [-4.107, 9.785, 17.812], [-5.99, 11.197, 17.812], [-7.873, 0.842, 17.812], [-2.696, 11.668, 17.812], [-4.578, 1.313, 17.812], [-9.52, 0.607, 19.546], [-11.403, 2.019, 19.546], [-6.225, 1.078, 19.546], [-8.108, 2.49, 19.546], [-9.991, 3.902, 19.546], [-11.873, 5.314, 19.546], [-1.048, 0.136, 19.546], [-2.931, 1.548, 19.546], [-4.813, 2.96, 19.546], [-6.696, 4.372, 19.546], [-8.579, 5.784, 19.546], [-10.461, 7.196, 19.546], [-12.344, 8.608, 19.546], [-1.519, 3.431, 19.546], [-3.402, 4.843, 19.546], [-5.284, 6.255, 19.546], [-7.167, 7.667, 19.546], [-9.049, 9.079, 19.546], [-10.932, 10.491, 19.546], [-1.99, 6.726, 19.546], [-3.872, 8.138, 19.546], [-5.755, 9.55, 19.546], [-7.637, 10.962, 19.546], [-2.46, 10.02, 19.546], [-4.343, 11.432, 19.546]]}, "structure_relaxed_by_DFT": {"cell_angstrom": [[0.0, 11.766, 0.0], [-11.766, 0.0, 0.0], [0.0, 0.0, 25.045]], "elements": ["Mg", "Mg", "O", "O", "O", "O", "O", "O", "O", "O", "Ga", "Ga", "Ga", "Ga", "Ga", "Ga", "Ga", "Ga", "O", "O", "O", "O", "O", "O", "O", "O", "Mg", "Mg", "Mg", "Mg", "O", "O", "O", "O", "O", "O", "O", "O", "Ga", "Ga", "Ga", "Ga", "Ga", "Ga", "Ga", "Ga", "O", "O", "O", "O", "O", "O", "O", "O", "Mg", "Mg", "Mg", "Mg", "O", "O", "O", "O", "O", "O", "O", "O", "Ga", "Ga", "Ga", "Ga", "Ga", "Ga", "Ga", "Ga", "O", "O", "O", "O", "O", "O", "O", "O", "Mg", "Mg", "Mg", "Mg", "O", "O", "O", "O", "O", "O", "O", "O", "Ga", "Ga", "Ga", "Ga", "Ga", "Ga", "Ga", "Ga", "O", "O", "O", "O", "O", "O", "O", "O", "Mg", "Mg", "Ni", "Ni", "Ni", "Ni", "Ni", "Ni", "Ni", "Ni", "Ni", "Ni", "Ni", "Ni", "Ni", "Ni", "Ni", "Ni", "Ni", "Ni", "Ni", "Ni", "Ni", "Ni", "Ni", "Ni", "Ni", "Ni", "Ni", "Ni", "Ni", "Ni", "Ni", "Ni", "Ni", "Ni", "Ni", "Ni", "Ni", "Ni", "Ni", "Ni", "Ni", "Ni", "Ni", "Ni", "Ni", "Ni", "Ni", "Ni", "Ni", "Ni", "Ni", "Ni", "Ni", "Ni", "Ni", "Ni", "Ni", "Ni", "Ni", "Ni", "Ni", "Ni", "Ni", "Ni", "Ni", "Ni", "Ni", "Ni", "Ni", "Ni", "Ni", "Ni", "Ni", "Ni", "Ni", "Ni", "Ni", "Ni", "Ni", "Ni", "Ni", "Ni", "Ni", "Ni", "Ni", "Ni", "Ni", "Ni", "Ni", "Ni", "Ni", "Ni", "Ni", "Ni", "Ni", "Ni", "Ni", "Ni", "Ni", "Ni"], "positions_angstrom": [[-7.322, 7.349, 5.757], [-1.439, 1.466, 5.757], [-11.762, 5.614, 5.52], [-5.879, 11.498, 5.52], [-0.006, 11.727, 5.5], [-5.889, 5.844, 5.5], [-11.763, 2.979, 5.5], [-5.88, 8.862, 5.5], [-0.006, 9.092, 5.522], [-5.889, 3.209, 5.522], [-7.309, 4.41, 5.784], [-1.426, 10.294, 5.784], [-1.409, 4.402, 5.764], [-7.292, 10.286, 5.764], [-10.344, 4.412, 5.784], [-4.461, 10.296, 5.784], [-4.476, 4.422, 5.764], [-10.36, 10.305, 5.764], [-8.707, 5.731, 5.735], [-2.824, 11.614, 5.735], [-3.066, 5.73, 5.709], [-8.949, 11.613, 5.709], [-8.944, 3.096, 5.731], [-3.061, 8.98, 5.731], [-2.819, 3.093, 5.712], [-8.702, 8.976, 5.712], [-10.326, 1.476, 5.753], [-4.443, 7.359, 5.753], [-0.002, 7.354, 6.497], [-5.885, 1.47, 6.497], [-10.145, 4.428, 7.716], [-4.262, 10.312, 7.716], [-4.273, 4.397, 7.688], [-10.156, 10.281, 7.688], [-7.506, 4.395, 7.716], [-1.622, 10.278, 7.716], [-1.611, 4.428, 7.688], [-7.494, 10.312, 7.688], [-8.793, 2.945, 7.816], [-2.91, 8.828, 7.816], [-2.978, 2.952, 7.774], [-8.862, 8.835, 7.774], [-2.906, 5.873, 7.773], [-8.789, 11.756, 7.773], [-8.858, 5.879, 7.814], [-2.975, 11.763, 7.814], [-1.558, 7.348, 7.798], [-7.441, 1.465, 7.798], [-7.569, 7.361, 7.781], [-1.686, 1.478, 7.781], [-4.199, 7.348, 7.779], [-10.082, 1.464, 7.779], [-10.211, 7.36, 7.799], [-4.328, 1.477, 7.799], [0.0, 10.296, 8.787], [-5.883, 4.412, 8.787], [0.0, 4.412, 8.787], [-5.883, 10.296, 8.787], [-2.917, 8.619, 9.767], [-8.829, 2.73, 9.767], [-8.799, 8.723, 9.709], [-2.987, 2.846, 9.759], [-2.924, 5.977, 9.729], [-8.825, 0.094, 9.73], [-8.824, 6.073, 9.746], [-2.957, 0.22, 9.792], [-10.338, 1.458, 9.735], [-4.412, 7.303, 9.731], [-10.301, 7.392, 9.761], [-4.457, 1.499, 9.801], [-1.421, 7.344, 9.766], [-7.356, 1.412, 9.795], [-1.473, 1.517, 9.752], [-7.316, 7.366, 9.721], [-0.072, 2.839, 9.932], [-5.861, 8.668, 9.888], [-11.713, 8.729, 9.919], [-5.913, 2.784, 9.991], [-11.77, 0.163, 9.915], [-5.852, 5.994, 9.897], [-0.013, 6.025, 9.908], [-5.908, 0.105, 9.979], [-8.813, 5.894, 11.735], [-2.919, 11.698, 11.776], [-3.001, 4.435, 10.955], [-8.76, 10.27, 10.891], [-1.305, 7.501, 11.781], [-7.335, 1.459, 11.876], [-1.385, 1.393, 11.854], [-7.241, 7.231, 11.719], [-10.439, 1.64, 11.75], [-4.471, 7.362, 11.766], [-10.347, 7.319, 11.73], [-4.547, 1.318, 11.886], [-11.657, 11.799, 11.911], [-5.845, 5.904, 11.904], [-11.804, 5.95, 11.886], [-5.942, 11.683, 11.964], [-0.08, 3.022, 11.928], [-5.857, 8.76, 11.871], [0.143, 8.867, 11.904], [-5.971, 2.938, 11.979], [-10.391, 4.543, 12.075], [-4.382, 10.192, 12.035], [-10.338, 10.378, 12.018], [-4.692, 4.385, 12.01], [-1.305, 10.32, 12.029], [-7.476, 4.335, 12.088], [-1.348, 4.518, 12.018], [-7.146, 10.153, 12.009], [-2.888, 8.78, 11.765], [-8.911, 2.959, 11.742], [-9.727, 2.272, 14.274], [-11.679, 3.53, 14.346], [-6.392, 2.675, 14.373], [-8.154, 4.13, 14.042], [-10.253, 5.395, 14.042], [-12.108, 6.924, 14.266], [-1.397, 1.695, 13.879], [-3.147, 3.2, 14.298], [-5.01, 4.594, 14.033], [-6.884, 6.073, 14.276], [-8.844, 7.416, 14.215], [-10.763, 8.804, 14.295], [-12.642, 10.302, 14.014], [-1.713, 5.016, 13.971], [-3.618, 6.526, 14.184], [-5.544, 7.953, 14.278], [-7.411, 9.458, 13.978], [-9.498, 10.732, 13.915], [-11.222, 0.452, 14.336], [-2.217, 8.385, 14.344], [-4.138, 9.837, 14.017], [-5.962, 11.275, 14.371], [-7.85, 0.869, 13.919], [-2.729, 11.647, 14.415], [-4.504, 1.334, 13.932], [-9.49, 0.591, 15.947], [-11.418, 2.017, 16.05], [-6.22, 1.076, 16.029], [-8.104, 2.49, 15.981], [-9.957, 3.903, 15.97], [-11.882, 5.289, 15.972], [-1.058, 0.145, 16.006], [-2.936, 1.557, 15.981], [-4.783, 2.96, 15.993], [-6.66, 4.382, 15.982], [-8.57, 5.76, 15.956], [-10.444, 7.146, 15.958], [-12.336, 8.613, 16.017], [-1.542, 3.42, 15.992], [-3.398, 4.86, 15.956], [-5.272, 6.256, 15.98], [-7.196, 7.715, 15.956], [-9.056, 9.117, 15.933], [-10.954, 10.504, 15.953], [-2.001, 6.69, 15.976], [-3.877, 8.164, 15.982], [-5.771, 9.566, 15.982], [-7.685, 10.982, 15.907], [-2.458, 10.009, 16.018], [-4.345, 11.435, 16.033], [-9.755, 2.255, 17.813], [-11.638, 3.667, 17.813], [-6.461, 2.726, 17.813], [-8.343, 4.138, 17.813], [-10.226, 5.55, 17.813], [-12.109, 6.962, 17.813], [-1.284, 1.785, 17.813], [-3.166, 3.197, 17.813], [-5.049, 4.609, 17.813], [-6.931, 6.02, 17.813], [-8.814, 7.432, 17.813], [-10.697, 8.844, 17.813], [-12.579, 10.256, 17.813], [-1.754, 5.079, 17.813], [-3.637, 6.491, 17.813], [-5.519, 7.903, 17.813], [-7.402, 9.315, 17.813], [-9.285, 10.727, 17.813], [-11.167, 0.373, 17.813], [-2.225, 8.374, 17.813], [-4.107, 9.786, 17.813], [-5.99, 11.198, 17.813], [-7.873, 0.843, 17.813], [-2.696, 11.668, 17.813], [-4.578, 1.314, 17.813], [-9.52, 0.608, 19.546], [-11.403, 2.02, 19.546], [-6.225, 1.079, 19.546], [-8.108, 2.491, 19.546], [-9.991, 3.902, 19.546], [-11.873, 5.314, 19.546], [-1.048, 0.137, 19.546], [-2.931, 1.549, 19.546], [-4.813, 2.961, 19.546], [-6.696, 4.373, 19.546], [-8.579, 5.785, 19.546], [-10.461, 7.197, 19.546], [-12.344, 8.609, 19.546], [-1.519, 3.432, 19.546], [-3.402, 4.844, 19.546], [-5.284, 6.256, 19.546], [-7.167, 7.668, 19.546], [-9.049, 9.08, 19.546], [-10.932, 10.492, 19.546], [-1.99, 6.726, 19.546], [-3.872, 8.138, 19.546], [-5.755, 9.55, 19.546], [-7.637, 10.962, 19.546], [-2.46, 10.021, 19.546], [-4.343, 11.433, 19.546]]}, "run_times": ["search of a film's placings with PET-MAD (212 atoms): 191 s on 16 vCPUs (AMD EPYC).", "r²SCAN+rVV10 relaxation of a slab (212 atoms): 869 s on 60 vCPUs (Intel Xeon).", "r²SCAN+rVV10 relaxation of a slab, 4 runs (100 to 112 atoms): 85 to 3,407 s each on 16 vCPUs (AMD EPYC).", "r²SCAN+rVV10 levels of a slab (212 atoms): 188 s on 60 vCPUs (AMD EPYC)."]}